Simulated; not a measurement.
{"formula": "PbTe", "space_group": "Fm-3m", "property": "an insulator's band gap by Slater's half-occupation idea, a semilocal stand-in for GW", "method": {"name": "the DFT-1/2 method, starting from the crystal as relaxed in r²SCAN+rVV10", "program": "VASP 6.6.1; Quantum ESPRESSO 7.5 for the free atoms' tabulated potentials", "run_in": "PBEsol-1/2", "in_general": "Ferreira, Marques and Teles's method (2008) adds to PBEsol the change in an atom's potential on losing half an electron, cut off to give the widest gap. It is self-consistent, without spin–orbit coupling. Against Tran and Blaha's measured gaps (2017), ours average 0.3 eV too wide for 32 semiconductors (at worst 1.0), and too narrow for five wide-gap oxides (0.5), seven wide-gap halides (1.0), and copper(I) oxide and halides (0.9). Quantum ESPRESSO's atomic code gives that change in the potential, and VASP the levels. Our own scripts trim the change, add it to the PAW data, choose the shells and radii, and find the band edges.", "caveats": ["Its base functional and its rule for d shells were kept here partly because the alternatives overshot measured gaps further, and this crystal may have been among those compared."]}, "structure": {"cell": {"a": 6.492}, "sites": [["Pb", "4a", 0, 0, 0], ["Te", "4b", 0.5, 0.5, 0.5]], "relaxed_in": "r²SCAN+rVV10", "starting_structure": "a measured one from the Crystallography Open Database"}, "values": {"band_gap_in_PBEsol-1/2_in_eV": 1.87, "excess_of_the_least_direct_gap_over_the_band_gap_in_PBEsol-1/2_in_eV": 0}, "notes_on_the_results": {"notes": ["Band gap in PBEsol-1/2, by VASP, on the structure that r²SCAN+rVV10 gave: 1.87 eV, direct, at L.", "In plain PBEsol, the valence top's projection on the atoms' orbitals is 55% Te p and 43% Pb s. Half an electron was taken from each of Te 5p and Pb 6s.", "The radii were scanned on a coarser k-mesh, where plain PBEsol gives a gap of 0.70 eV. With Te 5p's potential cut off at 1.85, 2.16 and 2.53 Å, the gap is 1.71, 1.87 and 1.71 eV, against 0.96 without it, so 2.16 Å was taken. With Pb 6s's potential cut off at 1.06, 1.24 and 1.45 Å, the gap is 1.81, 1.87 and 1.81 eV, against 1.58 without it, so 1.24 Å was taken.", "With the correction, the projection is 58% Te p and 41% Pb s at the valence top, and 68% Pb p and 26% Te s at the conduction bottom. The tin and lead chalcogenides that we tested have such a top too, and their gaps came out too wide by about 0.6 eV or more, partly for want of spin–orbit coupling.", "Band gap in r²SCAN+rVV10 itself, by our DFT code in the ground state: 1.02 eV, direct, at L."], "on_the_method": {"caveats": ["With the correction, the projection is 58% Te p and 41% Pb s at the valence top, and 68% Pb p and 26% Te s at the conduction bottom. The tin and lead chalcogenides that we tested have such a top too, and their gaps came out too wide by about 0.6 eV or more, partly for want of spin–orbit coupling."]}}, "run_times": {"this_calculation": ["VASP, PBEsol-1/2 ground state and band-edge search, with the coarser runs that choose the correction (2 atoms, 5×5×5 k-mesh): 71 s on 16 vCPUs (AMD EPYC)."]}}